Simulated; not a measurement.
{"formula": "Ba6TeSe3Cl2", "space_group": "C2/m", "property": "electric field gradients and quadrupole couplings", "method": {"name": "r²SCAN+rVV10", "program": "dft", "known_error": "In our tests on 74 crystals, 83 quadrupole couplings of various elements lay typically 10% from the measured ones, and within 25% four times in five, though small ones can be far off."}, "notes": ["The gradients are for atoms at rest. Vzz is the tensor's principal value of largest size. A coupling is the size of eQVzz/h, for the isotope's tabulated quadrupole moment Q (Stone, IAEA, INDC(NDS)-0833, 2021). A site's number counts its element's sites in the structure's order.", "Spin–orbit coupling is left out, which can move the gradients at and beside Te. In our tests it moved some heavy elements' by next to nothing, and Bi's in Bi₂Se₃ by over half."], "caution": "Some of these results are doubtful; see the notes after them.", "values": {"sites": {"Ba1": {"Vzz_1e21_V_per_m2": -8.02, "asymmetry": 0.07, "isotope": "137Ba", "quadrupole_coupling_size_MHz": 45.8, "highest_NQR_line_MHz": 22.9}, "Ba2": {"Vzz_1e21_V_per_m2": -7.97, "asymmetry": 0.08, "isotope": "137Ba", "quadrupole_coupling_size_MHz": 45.5, "highest_NQR_line_MHz": 22.8}, "Te": {"Vzz_1e21_V_per_m2": -4.46, "asymmetry": 0.03}, "Se1": {"Vzz_1e21_V_per_m2": -2.3, "asymmetry": 0.12}, "Se2": {"Vzz_1e21_V_per_m2": -1.44, "asymmetry": 0.42}, "Cl": {"Vzz_1e21_V_per_m2": 0.2, "asymmetry": 0.06, "Vzz_axis": "at 46° to its shortest bond (to Ba)", "isotope": "35Cl", "quadrupole_coupling_size_MHz": 0.4, "highest_NQR_line_MHz": 0.2}}}, "structure": {"cell": {"a": 8.041, "b": 13.928, "c": 8.098, "beta": 109.38}, "sites": [["Ba", "4i", 0.2513, 0, 0.7385], ["Ba", "8j", 0.2434, 0.3308, 0.7378], ["Te", "2a", 0, 0, 0], ["Se", "2d", 0, 0.5, 0.5], ["Se", "4h", 0, 0.1644, 0.5], ["Cl", "4g", 0, 0.3331, 0]], "relaxed_in": "r²SCAN+rVV10", "starting_structure": "a calculated one from the Alexandria database"}, "ground_state": {"method": "r²SCAN+rVV10", "program": "dft", "energy_above_hull_meV_per_atom": 17, "magnetic_order": "none"}, "notes_on_the_results": {"notes": ["At Cl, a coarser mesh of k-points changes the gradient by 12%.", "By Löwdin's projections, Cl's p orbital along the axis of Vzz holds 1.81 electrons, and the two across it 1.82 each on average. These counts move charge from anions to cations, so they compare only between sites with like neighbours, and to about 0.03 electron. In our tests an imbalance of under 0.2 electron followed the gradient poorly.", "At Ba1, Ba2, Te, Se1 and Se2, a coarser mesh of k-points may change the gradient by up to a quarter, or by 0.04 × 10²¹ V/m² where it is small."]}, "run_times": {"this_property": ["r²SCAN+rVV10 single point with electric field gradients, 2 runs (12 atoms): 20 s (6×6×6 k-mesh) and 44 s (8×8×8 k-mesh) on 16 vCPUs (Intel Xeon).", "r²SCAN+rVV10 single point (12 atoms, 6×6×6 k-mesh): 44 s on 16 vCPUs (Intel Xeon).", "Together these used 29 vCPU-minutes."]}}